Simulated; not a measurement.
{"film": "hydrogenated amorphous silicon carbide (SiC:H) with 42% H", "guest": "Rb", "method": "Plane-wave PAW DFT in our DFT code, at Γ, in fixed periodic cells with one added atom of the guest. Many starts were proposed by a learned potential, and r²SCAN found every structure here, with a cutoff of 330 eV, coarse grids and a held total spin. Energies are single points at those structures, with a free spin and the program's search for lower electronic states, in r²SCAN, r²SCAN+rVV10 and PBEsol at 570 eV, and in HSE06 and DD-PBE0 at 510 eV. (The cutoffs are smooth, and the program's warnings quote their upper ends, 10% higher.) Another method may prefer another site, spin or path than r²SCAN's. DD-PBE0 is PBE0 with 1/ε∞ of exact exchange, here 0.24. A full shell with a wide gap was tested for a magnetic state only in r²SCAN. There is no spin–orbit coupling, and no thermal or zero-point term. A cell's highest filled and lowest empty Kohn–Sham levels are given where they lie at the guest, shifted for its images, which can put them outside the gap.", "cells": "The film is modelled by 5 periodic cells, with no surface, which were chosen from 12 for a low energy and a wide gap. Each was built from chosen groups, with no dangling bond, by Wooten, Winer and Weaire's bond switching on our own rough springs, at a chosen 1.95 g/cm³, so its chemistry is assumed, and a deposited film has more defects. The learned potential PET-MAD-S 1.6 then relaxed each, with or without a brief anneal, and kept whichever of 70 or more local disturbances lowered it, and r²SCAN+rVV10 relaxed it to zero stress. This record uses 3 of them.", "check_against_measurements": "We found no measured energy of solution or charge level to check these against. Ten ions' bonds in silica, two silicate glasses and As₂Se₃ were a mean of 3.7% from those in X-ray absorption, and mostly too long, which missed our mark of 3%. The measured ions have compensating charges nearby, which these lack, and six are in a glass of another composition.", "known_errors": "Cells scatter by a median 0.14 eV, and in 10 trials another seed's first search moved the stablest energy by a mean of 0.15 eV (each about 6% of a typical one), and at worst by 0.65 eV. In cells four times as large, 9 energies at charge +1 moved by a mean of 0.02 eV (about 1%), 16 at +2 by 0.10 eV (2%), and 10 at higher charges by 0.25 eV (5%), and at worst by 0.53 eV. About a tenth of charged sites have a potential that is centred away from the guest, and can be further off. VASP's r²SCAN, at the same structures, differed from 21 energies of solution by a mean of 0.04 eV (1.5%). A search twice as hard found a site over 0.1 eV lower for 16 of 81 charges, and ended that much higher for 3. Real films have rarer and deeper sites, and other defects, than a few small cells do, and their density may differ.", "film_alone": {"atoms_in_a_cell": {"Si": 40, "C": 44, "H": 60}, "density_g_per_cm3": 1.98, "r²SCAN_permittivity_at_Γ_as_a_median_of_three_cells": {"static": 5.76, "optical": 4.25}, "gap_at_Γ_eV": {"r²SCAN": 3.09, "r²SCAN+rVV10": 3.06, "PBEsol": 2.67, "HSE06": 3.7, "DD-PBE0": 4.37}}, "definitions": "An energy of solution is that of moving one atom from its own crystal (bcc Rb, relaxed in each semilocal method on a dense mesh), or from the vacuum, to the lowest site found in a cell. Any electrons go to or from the middle of that method's gap. A real contact sets another Fermi level, and each eV higher adds the charge × 1 eV, so a negative energy needn't mean that the metal dissolves. A charge is the whole cell's, and needn't be the guest's oxidation state. Its images are corrected by Kumagai and Oba's scheme. Charges from 0 to +1 were tried. A learned potential relaxed over 100 starts in a cell, in its voids and its bonds, and at each charge r²SCAN relaxed the lowest few and some others. The guest replaces no atom, so a slow reaction with the film could end lower. A charge has values only if r²SCAN leaves no loose electron, hole or spin in the film in at least half of the cells, though the film's own bonds may take up or give a pair of electrons. A level under 0 or over the gap lies in a band. Two of the film's atoms count as bonded up to 0.33 Å over their covalent radii's sum, unless both are Si, Ge, B or P and they share two or more N, O or C neighbours. A bond is listed as broken or made only if their distance also changes by over 0.5 Å, and a metal's contacts with metals, Si or Ge aren't listed.", "stablest_charge_at_mid-gap": {"r²SCAN": "+1", "r²SCAN+rVV10": "+1", "PBEsol": "+1", "HSE06": "+1", "DD-PBE0": "+1"}, "its_mean_energy_of_solution_eV": {"from_its_crystal": {"r²SCAN": -0.4, "r²SCAN+rVV10": -0.64, "PBEsol": -0.34}, "from_the_free_atom": {"r²SCAN": -1.14, "r²SCAN+rVV10": -1.47, "PBEsol": -1.17, "HSE06": -0.95, "DD-PBE0": -0.96}}, "references'_moments_μB": {"the_free_atom": 1.0}, "methods_agree_on": {"the_sign_from_its_crystal": true, "the_sign_from_the_free_atom": true}, "by_charge": {"+1": {"mean_from_its_crystal_eV": {"r²SCAN": -0.4, "r²SCAN+rVV10": -0.64, "PBEsol": -0.34}, "mean_from_the_free_atom_eV": {"r²SCAN": -1.14, "r²SCAN+rVV10": -1.47, "PBEsol": -1.17, "HSE06": -0.95, "DD-PBE0": -0.96}, "r²SCAN_lowest_sites": {"cell 1": {"from_its_crystal_eV": -0.35, "charge_correction_in_that_eV": 0.38, "film's_bonds_changed": "none", "neighbours_Å": "H 2.34, H 2.47, H 2.53, H 2.62, H 2.74, H 2.85, H 2.95, H 2.98, H 3.02", "cell's_moment_μB": 0, "atoms_within_3.6_Å_of_the_guest_xyz": "H 1.50 0.64 -1.68; H -2.32 -0.79 0.33; H 1.01 -1.72 1.56; H 1.26 1.33 1.87; H -0.72 0.61 2.57; H -0.73 2.08 -1.80; H 1.53 2.51 -0.24; H -2.43 1.70 0.28; H 2.98 0.23 0.42; H -1.35 -1.05 2.49; H -1.12 2.90 0.31; H 1.10 -1.45 -2.54; H -2.02 0.44 -2.50; C -0.84 -0.32 3.13; H -1.36 -2.52 -1.76; Si -3.15 -1.01 -0.89; H 3.20 -0.81 -0.97; C -2.20 2.75 0.15; Si 1.46 1.58 -2.80; C 1.49 -2.19 2.43"}, "cell 2": {"from_its_crystal_eV": -0.22, "charge_correction_in_that_eV": 0.36, "film's_bonds_changed": "none", "neighbours_Å": "H 2.45, H 2.59, H 2.59, H 2.61, H 2.62, H 2.70, H 2.88, H 3.00, H 3.10", "cell's_moment_μB": 0, "atoms_within_3.6_Å_of_the_guest_xyz": "H -0.18 1.90 1.54; H -0.40 -1.81 1.81; H 0.73 -0.66 -2.40; H 1.57 -1.70 -1.20; H -2.32 -1.21 -0.11; H 1.72 2.08 -0.17; H 1.78 -0.52 2.20; H -1.20 2.45 -1.25; C 1.63 -1.25 -2.20; H -1.79 0.96 -2.34; C 0.36 -2.59 1.74; C -0.92 2.68 1.43; H -1.65 -0.74 -2.75; H -0.57 -3.19 -0.73; Si -2.03 2.65 -0.03; H 1.00 1.26 -2.97; Si -3.25 -0.33 -0.89; C -2.37 0.05 -2.52; H 3.28 -1.27 -0.04; Si 2.14 -1.95 2.01; H -0.98 0.41 3.36; C -3.33 1.30 0.04"}, "cell 3": {"from_its_crystal_eV": -0.64, "charge_correction_in_that_eV": 0.38, "film's_bonds_changed": "none", "neighbours_Å": "H 2.60, H 2.63, H 2.64, H 2.93, H 2.97, H 3.03, H 3.06, H 3.08", "cell's_moment_μB": 0, "atoms_within_3.6_Å_of_the_guest_xyz": "H 0.70 2.41 -0.70; H -1.32 -2.23 0.40; H 0.82 -2.41 -0.70; H -2.04 -1.70 -1.24; H 0.54 -1.51 2.50; H 0.17 2.84 0.90; H -1.70 2.26 -1.08; H 0.38 -1.00 -2.86; H 2.73 1.23 -0.70; H -2.08 -0.28 -2.32; H 2.27 0.30 2.17; C 0.45 3.26 -0.08; H -1.35 0.52 3.02; C -2.50 -1.27 -2.14; H 2.43 -2.46 0.76; C 1.45 -2.96 -1.41; H 0.35 2.51 -2.54"}}}}, "charges_with_no_value": {"0": "In r²SCAN an electron lies in the film, away from the guest, in most or all of the cells."}, "run_times": ["the guest's starting places, by geometry alone, 3 runs: 16 to 17 s each on 4 vCPUs (AMD EPYC 9755).", "relaxations with a learned potential, and not DFT, 12 runs (145 atoms): 6 to 37 s each on one shared H100.", "relaxations at each charge, in r²SCAN at the searches' cutoff, in our DFT code, 3 runs (145 atoms): 29 to 40 s each on one H100.", "single points in r²SCAN, then r²SCAN+rVV10, then PBEsol, with the search for lower states, in our DFT code, 6 runs (144 to 145 atoms): 31 to 92 s each on 8 vCPUs (AMD EPYC, AMD EPYC 9755).", "single points in HSE06, then DD-PBE0, with the search for lower states, in our DFT code, 3 runs (144 atoms): 13 to 19 s each on one H200.", "single points in HSE06, then DD-PBE0, with the search for lower states, in our DFT code, 3 runs (145 atoms): 13 to 21 s each on one H100.", "relaxations of the film with the guest taken out, in r²SCAN at the searches' cutoff, in our DFT code, 3 runs (144 atoms): 45 to 68 s each on 4 vCPUs (AMD EPYC 9755).", "the free atom in r²SCAN, in our DFT code (1 atoms): 24 s on 8 vCPUs (AMD EPYC).", "the free atom in r²SCAN+rVV10, in our DFT code (1 atoms): 31 s on 8 vCPUs (AMD EPYC).", "the free atom in PBEsol, in our DFT code (1 atoms): 10 s on 8 vCPUs (AMD EPYC).", "the free atom in HSE06, in our DFT code (1 atoms): 27 s on 8 vCPUs (AMD EPYC).", "the free atom in DD-PBE0, in our DFT code (1 atoms): 50 s on 8 vCPUs (AMD EPYC).", "the guest's own crystal, relaxed in r²SCAN, in our DFT code (1 atoms): 12 s on 8 vCPUs (AMD EPYC).", "the guest's own crystal, relaxed in r²SCAN+rVV10, in our DFT code (1 atoms): 15 s on 8 vCPUs (AMD EPYC).", "the guest's own crystal, relaxed in PBEsol, in our DFT code (1 atoms): 9 s on 8 vCPUs (AMD EPYC)."]}